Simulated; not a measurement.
{"formula": "Ba7Fe(BO3)6", "space_group": "P-1", "property": "surface energy and band edges", "of": {"face": "(1 0 0)", "terminations": ["B, with O at 0.19 Å beneath it as cut", "Ba, with 2 O at 0.25 Å beneath it as cut"]}, "method": {"name": "r²SCAN on a slab, with HSE06 for the band edges that are marked so", "program": "dft", "known_error": "Magnets with a gap are untested, and on ten faces of other crystals ionisation energies were on average 0.8 eV too low in r²SCAN and 0.4 eV off in HSE06, and up to 1.7 and 1.1 too low."}, "notes": ["The slab was started in the crystal's magnetic order, and no other was tried at the face.", "The moments are sizes, for each element's outermost atoms, however deep those lie. Each is within a sphere whose radius is about 0.4 of its atom's shortest bond, so a change in that bond at the face changes the value by that alone.", "The cut breaks 15.4 Ba–O (2.63 to 3.14 Å) and 1.5 B–O (1.43 Å) bonds per nm², for the two new faces together.", "The slab's two sides differ, so its energy and stress are their means, and any pair of numbers is in the order of the terminations.", "The slab's atoms weren't shaken in DFT, so any distortion that orders the orbitals at the face may have been missed. In our tests with a U on six faces whose ions have a choice of orbitals, shaking lowered two surface energies, by 12 and 23%.", "The slab is bare and stoichiometric. A learned potential (PET-OMat) chose its cut and starting positions, from which r²SCAN relaxed it, with its middle held. A reconstruction may have been missed.", "The remaining notes are on the crystal's structure and ground state.", "r²SCAN can choose the wrong magnetic order, or give one to a crystal that really has none."], "caution": "Some of these results are doubtful; see the notes after them.", "structure": {"cell": {"a": 8.081, "b": 8.091, "c": 8.336, "alpha": 106.02, "beta": 105.34, "gamma": 105.82}, "sites": [["Ba", "1a", 0, 0, 0], ["Ba", "2i", 0.1712, 0.6586, 0.2648], ["Ba", "2i", 0.2665, 0.1691, 0.6628], ["Ba", "2i", 0.342, 0.7243, 0.8264], ["Fe", "1h", 0.5, 0.5, 0.5], ["B", "2i", 0.0666, 0.3116, 0.3855], ["B", "2i", 0.3127, 0.3858, 0.0583], ["B", "2i", 0.3782, 0.069, 0.3156], ["O", "2i", 0.0021, 0.3067, 0.2157], ["O", "2i", 0.0409, 0.7725, 0.5367], ["O", "2i", 0.2031, 0.0067, 0.3127], ["O", "2i", 0.2081, 0.4492, 0.9488], ["O", "2i", 0.2549, 0.4226, 0.4972], ["O", "2i", 0.3107, 0.2087, 0.9951], ["O", "2i", 0.4279, 0.5038, 0.2347], ["O", "2i", 0.4525, 0.9604, 0.225], ["O", "2i", 0.4997, 0.2553, 0.4265]], "relaxed_in": "r²SCAN", "starting_structure": "a guess, made by putting other elements into another crystal's structure, and relaxing or resizing it with learned potentials", "slab": {"atoms": 96, "thickness_A": 21.7, "surface_cell": {"a": 8.09, "b": 8.34, "gamma": 74.0}}}, "values": {"mean_surface_energy_J_per_m2": 0.68, "ionisation_energy_eV": [5.22, 3.86], "electron_affinity_eV": [4.67, 3.31], "ionisation_energy_hse06_eV": [5.43, 4.7], "electron_affinity_hse06_eV": [4.3, 3.57], "mean_tensile_surface_stress_averaged_over_directions_N_per_m": 0.5, "outer_atoms_move_out_from_slab_middle_A": [{"B": -0.14}, {"Ba": -0.21}], "moment_within_spheres_of_topmost_atoms_μB": [{"Fe": 3.63}, {"Fe": 2.98}], "their_moment_within_spheres_in_the_crystal_μB": [{"Fe": 3.31}, {"Fe": 3.31}]}, "ground_state": {"method": "r²SCAN", "program": "dft", "energy_above_hull_meV_per_atom": 15, "magnetic_order": "ferromagnetic", "kind_of_order_is_decided_in_this_method": false}, "notes_on_the_results": {"notes": ["Relaxing moves O atoms by up to 1.5 Å, so the values are of a face that has rearranged, and may no longer end as it was cut.", "HSE06 changes the step in potential across the face by 0.7 eV, far more than usual, so its band edges are less sure.", "In r²SCAN+U (U = 2.5 eV on Fe) the crystal is a metal. Here it's relaxed and cut without the U, which our slabs keep only for closed shells, or for magnets with a clear gap. The slab's d or f electrons may still have settled in other orbitals than the crystal's, which isn't checked directly.", "The remaining notes are on the crystal's structure and ground state.", "The crystal's relaxation began in space group R-3 with 32 atoms in the primitive cell, and didn't keep that symmetry.", "The magnetic order is undecided, since the lowest states are too close to rank with confidence. The spins lie 8.1 Å or more apart and hardly couple, so they would be paramagnetic at all but the lowest temperatures.", "Without a U, the gap in r²SCAN of a compound with moments on an open d shell can be several times too narrow."]}, "run_times": {"this_property": ["The learned potential PET-OMat, first guess at the structure, which DFT may not use (32 atoms): 16 s on 4 vCPUs (AMD EPYC).", "The learned potential PET-OMat, screening and relaxations of candidate slabs, 6 runs: from 9 s (at most 96 atoms) to 14 min (at most 96 atoms, 12 faces) on 16 vCPUs, summing to 32 min.", "r²SCAN relaxation in a fixed cell, 10 runs (spin-polarised, cell with vacuum): from 2.5 min (64 atoms, 9 k-points, 10 steps) to 27 min (192 atoms, 12 k-points, 12 steps) on 16 vCPUs, summing to 1.7 h.", "r²SCAN single point, 21 runs (spin-polarised): from 30 s (64 atoms, 4 k-points, cell with vacuum) to 18 min (192 atoms, 24 k-points, cell with vacuum) on 16 vCPUs (AMD EPYC), summing to 1.9 h.", "r²SCAN single point with band energies, 6 runs (spin-polarised): from 14 s (32 atoms, 3×3×3 k-mesh, bands at 1 k-point) to 22 min (192 atoms, 24 k-points, bands at 14 k-points, cell with vacuum) on 16 vCPUs (AMD EPYC), summing to 56 min.", "HSE06 single point with band energies (32 atoms, 3×3×3 k-mesh, bands at 4 k-points, spin-polarised): 66 s on 32 vCPUs (AMD EPYC).", "HSE06 single point, 2 runs (128 atoms, 6 k-points, spin-polarised, cell with vacuum): 30 to 34 min each on 32 vCPUs (Intel Xeon).", "HSE06 single point, 2 runs (64 atoms, 4 k-points, spin-polarised, cell with vacuum): 2.8 to 3.4 min each on 16 vCPUs (AMD EPYC).", "Together these used 117 vCPU-hours.", "These runs were for 5 cuts of its faces together."]}}